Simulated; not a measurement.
{"formula": "Sr2CuO2Br2", "space_group": "I4/mmm", "property": "altermagnetism and spin splitting", "method": {"name": "r²SCAN+U+rVV10 (U = 3 eV on Cu)", "program": "dft", "known_error": "Its classing of a given order agreed with a second analysis for all 137 antiferromagnets in our tests, so it is as sure as the calculated order and structure."}, "notes": ["In the calculated order, spins are opposed in all of the Cu–Cu pairs at 3.98 Å and in none at 5.63 Å. The real crystal's pattern can be another.", "The remaining notes are on the crystal's structure and ground state.", "In our tests on ten oxides and oxychlorides of divalent Cu, the gap in r²SCAN with a U missed measured ones by 0.4 eV on average, and was from 1.0 too narrow to 0.4 too wide.", "r²SCAN+U+rVV10 can choose the wrong magnetic order, or give one to a crystal that really has none."], "structure": {"cell": {"a": 3.983, "c": 17.118}, "sites": [["Sr", "4e", 0, 0, 0.4031], ["Cu", "2a", 0, 0, 0], ["O", "4c", 0, 0.5, 0], ["Br", "4e", 0, 0, 0.1778]], "relaxed_in": "r²SCAN+U+rVV10 (U = 3 eV on Cu)", "starting_structure": "a calculated one from the Materials Project"}, "values": {"is_altermagnet": false, "largest_spin_moment_within_a_sphere_μB": 0.58}, "ground_state": {"method": "r²SCAN+U+rVV10", "program": "dft", "energy_above_hull_meV_per_atom": 0, "magnetic_order": "antiferromagnetic"}, "notes_on_the_results": {"notes": ["It isn't an altermagnet, since a translation takes one spin's atoms to the other's, which makes the two spins' bands the same at every k-point. None of the orders that were searched is one."]}}